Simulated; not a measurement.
{"formula": "CuIn", "space_group": "P6/mmm", "property": "surface energy and work function", "of": {"face": "(1 0 -1 0)", "termination": "half a plane of CuIn, with In at 1.54 Å beneath it as cut"}, "method": {"name": "r²SCAN on a slab", "program": "dft", "known_error": "In our r²SCAN tests, work functions were 0.2 eV too low on average and up to 0.7 (37 faces of 16 crystals), and five elements' mean surface energies within 21% of measurement; compounds' are untested."}, "notes": ["The surface stress is rough: in our test on one face of a metal, it went from 0.8 to 1.9 N/m with the mesh and the thickness.", "The cut leaves half of one plane on each side, and a face that ends in a whole plane can have very different values.", "The cut breaks 16.7 Cu–In (2.66 to 2.72 Å), 8.4 Cu–Cu (2.66 Å) and 4.2 In–In (3.07 Å) bonds per nm², for the two new faces together.", "The slab is bare and stoichiometric. A learned potential (PET-OMat) chose its cut and starting positions, from which r²SCAN relaxed it. A reconstruction may have been missed, and no other thickness was tried."], "caution": "The crystal's structure or ground state is in some doubt; see the notes after the results.", "structure": {"cell": {"a": 5.317, "c": 4.5}, "sites": [["Cu", "3f", 0.5, 0, 0], ["In", "1a", 0, 0, 0], ["In", "2d", "1/3", "2/3", 0.5]], "relaxed_in": "r²SCAN", "starting_structure": "a calculated one from the Alexandria database", "slab": {"atoms": 36, "thickness_A": 13.8, "surface_cell": {"a": 5.32, "b": 9.0, "gamma": 90.0}}}, "values": {"surface_energy_J_per_m2": 0.92, "work_function_eV": 4.35, "tensile_surface_stress_averaged_over_directions_N_per_m": 1.4, "outer_atoms_move_out_from_slab_middle_A": {"In": 0.08, "Cu": -0.28}}, "ground_state": {"method": "r²SCAN", "program": "dft", "energy_above_hull_meV_per_atom": 0, "magnetic_order": "none"}, "notes_on_the_results": {"notes": ["Another cut of this face gives 0.94 J/m², as the mean of its two sides.", "The remaining notes are on the crystal's structure and ground state.", "Learned potentials relaxed some other structures of this formula and put them higher, and DFT didn't calculate them, so one may still be lower."]}, "run_times": {"this_property": ["The learned potential PET-OMat, first guess at the structure, which DFT may not use (6 atoms): 9 s on 4 vCPUs (AMD EPYC).", "The learned potential PET-OMat, screening and relaxations of candidate slabs, 3 runs (at most 112 atoms): from 48 s (1 face) to 3.0 min (12 faces) on 16 vCPUs (AMD EPYC), summing to 4.7 min.", "r²SCAN relaxation in a fixed cell, 6 runs (cell with vacuum): from 11 s (18 atoms, 49 k-points, 5 steps) to 84 s (30 atoms, 49 k-points, 5 steps) on 16 vCPUs (Intel Xeon), summing to 5.0 min.", "r²SCAN single point, 4 runs: from 17 s (6 atoms, 1,815 k-points) to 71 s (6 atoms, 2,541 k-points) on 4 vCPUs (Intel Xeon), summing to 3.5 min.", "r²SCAN single point, 8 runs: from 27 s (12 atoms, 990 k-points) to 1.7 min (60 atoms, 55 k-points, cell with vacuum) on 16 vCPUs (Intel Xeon), summing to 8.6 min.", "Together these used 5.1 vCPU-hours.", "These runs were for 6 cuts of its faces together."]}}